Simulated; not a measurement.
{"formula": "W2Co", "space_group": "I4/mcm", "property": "magnetic ground state among collinear orders", "method": {"name": "r²SCAN", "program": "dft", "known_error": "On metals of V to Ni other than oxides and halides in our tests, it told rightly whether a magnet has a net moment or is an antiferromagnet in 82 of 96, made strong magnets' net moments 14% too large on average, and gave moments to 13 of 22 that have no magnetic order. Its competing phases and elements may have used any of our builds. Put on one zero, their energies agreed within 0.13 meV per atom in nine of ten, but about one magnetic run in fifty ended in another state."}, "notes": ["The moments are spins alone, and a site's is that within a sphere whose radius is about 0.4 of its atom's shortest bond.", "The values with spin–orbit coupling rest on a further run, with no atom moved and the spins started along c. All the others leave it out.", "r²SCAN puts the magnetic metals Cr, Fe and Co too low in energy beside many of their compounds, so one that has been made can seem unstable, most of all where that element is among its competing phases.", "Plain r²SCAN's moments in the antiferromagnetic metals that we tested were about right where the measured ones are large, but 1 to 2 μB too high where those are about 2 μB or less. Plain r²SCAN also gives moments, small or large, to many metals that have no magnetic order."], "caution": "Some of these results are doubtful; see the notes after them.", "values": {"magnetic_order": "antiferromagnetic", "kind_of_order_is_decided_in_this_method": false, "net_moment_μB_per_formula_unit": 0.0, "site_moments_μB": {"Co": [0.47, -0.47]}, "with_spin_orbit": {"sizes_of_spin_moments_μB": {"Co": 0.4}}, "without_it_on_the_same_k_points": {"sizes_of_spin_moments_μB": {"Co": 0.43}}, "list_of_orders": [{"order": "the ground state's order (spins opposed in all of the Co–Co pairs at 2.37 Å)", "energy_meV_per_magnetic_atom": -1.9}, {"order": "no moments", "energy_meV_per_magnetic_atom": 0}]}, "structure": {"cell": {"a": 5.937, "c": 4.753}, "sites": [["W", "8h", 0.1599, 0.6599, 0], ["Co", "4a", 0, 0, 0.25]], "relaxed_in": "r²SCAN", "starting_structure": "a calculated one from the Open Quantum Materials Database"}, "ground_state": {"method": "r²SCAN", "program": "dft", "energy_above_hull_meV_per_atom": 113}, "notes_on_the_results": {"notes": ["By their coarse meshes of k-points, the list's energies can be several meV off.", "The magnetic order is undecided, since the lowest states are too close to rank with confidence. The values are for one of them. Spins are opposed in all of the Co–Co pairs at 2.38 Å. The spins form alternating (001) layers, 2.4 Å apart. DFT often gives a metal weak moments that the real one lacks, so this one's may not be real.", "This is the lowest state found from nine collinear starts. The list's distances and energies, per Co, are from rougher runs with fewer k-points, on the structure relaxed from parallel spins. With the two compared states relaxed and with the full k-points, this state lies 2.5 meV per Co below the state without moments."]}}